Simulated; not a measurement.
{"formula": "Mg3CrN4", "space_group": "Pmn2_1", "property": "infrared spectrum", "method": {"name": "r²SCAN, from the harmonic vibrations at Γ and the Born charges", "program": "dft", "known_error": "In our tests of r²SCAN on 200 measured infrared and Raman lines of 41 crystals, half of the frequencies were within 1.6% and nine in ten within 7%, soft ones worst, but no intensity was compared with a measurement."}, "notes": ["By symmetry, the optical modes are 10A2, seen in Raman spectra alone; and 13A1 + 9B1 + 13B2, seen in both Raman and infrared spectra.", "Only a few kinds of bond are examined in naming a mode's motion, so it may also stretch others.", "The lines are at their harmonic, transverse frequencies. Stability away from Γ wasn't calculated. Intensities are areas, averaged over directions and for a mole of the formula as it's written. A relative one has the largest as 100, and is null where symmetry forbids the line. Brackets give the direction of the field that is absorbed. Only the main shares of the kinetic energy are given.", "The remaining notes are on the crystal's structure and ground state.", "The gap in r²SCAN is typically 20 to 30% too narrow, by our tests."], "values": {"infrared_active_lines": 35, "strongest_line_cm-1": 710, "its_intensity_km_per_mol": 2281, "total_intensity_km_per_mol": 8605, "highest_polar_longitudinal_frequency_cm-1": 905, "lines": [{"frequency_cm-1": 169, "symmetry": "A2", "relative_intensity": null, "raman_active": true, "kinetic_energy": "Mg 45%, N 31%, Cr 24%"}, {"frequency_cm-1": 176, "symmetry": "A2", "relative_intensity": null, "raman_active": true, "kinetic_energy": "Mg 63%, N 33%"}, {"frequency_cm-1": 195, "symmetry": "A1 (∥ c)", "relative_intensity": 0, "raman_active": true, "kinetic_energy": "Mg 59%, N 30%"}, {"frequency_cm-1": 231, "symmetry": "A1 (∥ c)", "relative_intensity": 0, "raman_active": true, "kinetic_energy": "Cr 40%, Mg 34%, N 27%", "motion": "shifts CrN₄ groups"}, {"frequency_cm-1": 231, "symmetry": "B1 (∥ a)", "relative_intensity": 0, "raman_active": true, "kinetic_energy": "Mg 71%, N 29%"}, {"frequency_cm-1": 231, "symmetry": "B2 (∥ b)", "relative_intensity": 0, "raman_active": true, "kinetic_energy": "Mg 83%"}, {"frequency_cm-1": 232, "symmetry": "B2 (∥ b)", "relative_intensity": 0, "raman_active": true, "kinetic_energy": "Cr 52%, N 30%, Mg 18%", "motion": "shifts CrN₄ groups"}, {"frequency_cm-1": 240, "symmetry": "A2", "relative_intensity": null, "raman_active": true, "kinetic_energy": "Mg 87%"}, {"frequency_cm-1": 279, "symmetry": "B1 (∥ a)", "relative_intensity": 0, "raman_active": true, "kinetic_energy": "Mg 78%, N 16%"}, {"frequency_cm-1": 290, "symmetry": "A2", "relative_intensity": null, "raman_active": true, "kinetic_energy": "Mg 65%, N 21%"}, {"frequency_cm-1": 300, "symmetry": "A1 (∥ c)", "relative_intensity": 1, "raman_active": true, "kinetic_energy": "Mg 94%"}, {"frequency_cm-1": 303, "symmetry": "B1 (∥ a)", "relative_intensity": 0, "raman_active": true, "kinetic_energy": "Mg 94%"}, {"frequency_cm-1": 312, "symmetry": "B2 (∥ b)", "relative_intensity": 0, "raman_active": true, "kinetic_energy": "Mg 65%, N 34%"}, {"frequency_cm-1": 320, "symmetry": "A1 (∥ c)", "relative_intensity": 20, "raman_active": true, "kinetic_energy": "Mg 60%, Cr 29%"}, {"frequency_cm-1": 343, "symmetry": "A2", "relative_intensity": null, "raman_active": true, "kinetic_energy": "Mg 54%, Cr 27%, N 19%"}, {"frequency_cm-1": 346, "symmetry": "B2 (∥ b)", "relative_intensity": 12, "raman_active": true, "kinetic_energy": "Mg 67%, Cr 21%"}, {"frequency_cm-1": 356, "symmetry": "B1 (∥ a)", "relative_intensity": 33, "raman_active": true, "kinetic_energy": "Mg 58%, Cr 27%"}, {"frequency_cm-1": 373, "symmetry": "B2 (∥ b)", "relative_intensity": 8, "raman_active": true, "kinetic_energy": "Mg 76%, Cr 16%"}, {"frequency_cm-1": 375, "symmetry": "A1 (∥ c)", "relative_intensity": 13, "raman_active": true, "kinetic_energy": "Mg 84%"}, {"frequency_cm-1": 389, "symmetry": "A1 (∥ c)", "relative_intensity": 8, "raman_active": true, "kinetic_energy": "Mg 70%, N 19%"}, {"frequency_cm-1": 403, "symmetry": "B2 (∥ b)", "relative_intensity": 3, "raman_active": true, "kinetic_energy": "Mg 84%"}, {"frequency_cm-1": 434, "symmetry": "A2", "relative_intensity": null, "raman_active": true, "kinetic_energy": "N 70%, Mg 29%", "motion": "turns CrN₄ groups"}, {"frequency_cm-1": 453, "symmetry": "B2 (∥ b)", "relative_intensity": 4, "raman_active": true, "kinetic_energy": "N 61%, Mg 39%", "motion": "stretches Mg–N"}, {"frequency_cm-1": 453, "symmetry": "B1 (∥ a)", "relative_intensity": 0, "raman_active": true, "kinetic_energy": "N 94%", "motion": "turns CrN₄ groups"}, {"frequency_cm-1": 459, "symmetry": "A1 (∥ c)", "relative_intensity": 0, "raman_active": true, "kinetic_energy": "N 73%, Mg 27%", "motion": "turns CrN₄ groups"}, {"frequency_cm-1": 472, "symmetry": "B1 (∥ a)", "relative_intensity": 0, "raman_active": true, "kinetic_energy": "N 77%, Mg 23%", "motion": "turns CrN₄ groups"}, {"frequency_cm-1": 476, "symmetry": "A2", "relative_intensity": null, "raman_active": true, "kinetic_energy": "N 73%, Mg 27%", "motion": "turns CrN₄ groups"}, {"frequency_cm-1": 509, "symmetry": "A1 (∥ c)", "relative_intensity": 6, "raman_active": true, "kinetic_energy": "N 82%", "motion": "bends CrN₄ groups"}, {"frequency_cm-1": 537, "symmetry": "B2 (∥ b)", "relative_intensity": 10, "raman_active": true, "kinetic_energy": "N 86%", "motion": "bends CrN₄ groups"}, {"frequency_cm-1": 539, "symmetry": "A1 (∥ c)", "relative_intensity": 5, "raman_active": true, "kinetic_energy": "N 85%", "motion": "bends CrN₄ groups"}, {"frequency_cm-1": 548, "symmetry": "B2 (∥ b)", "relative_intensity": 3, "raman_active": true, "kinetic_energy": "N 89%", "motion": "bends CrN₄ groups"}, {"frequency_cm-1": 557, "symmetry": "B1 (∥ a)", "relative_intensity": 3, "raman_active": true, "kinetic_energy": "N 81%, Mg 17%", "motion": "bends CrN₄ groups"}, {"frequency_cm-1": 563, "symmetry": "A2", "relative_intensity": null, "raman_active": true, "kinetic_energy": "N 84%, Mg 15%", "motion": "bends CrN₄ groups"}, {"frequency_cm-1": 568, "symmetry": "B2 (∥ b)", "relative_intensity": 7, "raman_active": true, "kinetic_energy": "N 82%", "motion": "bends CrN₄ groups"}, {"frequency_cm-1": 569, "symmetry": "A1 (∥ c)", "relative_intensity": 0, "raman_active": true, "kinetic_energy": "N 86%", "motion": "bends CrN₄ groups"}, {"frequency_cm-1": 594, "symmetry": "A2", "relative_intensity": null, "raman_active": true, "kinetic_energy": "N 87%", "motion": "bends CrN₄ groups"}, {"frequency_cm-1": 600, "symmetry": "B1 (∥ a)", "relative_intensity": 1, "raman_active": true, "kinetic_energy": "N 85%", "motion": "bends CrN₄ groups"}, {"frequency_cm-1": 710, "symmetry": "B1 (∥ a)", "relative_intensity": 100, "raman_active": true, "kinetic_energy": "N 67%, Cr 33%", "motion": "stretches Cr–N antisymmetrically"}, {"frequency_cm-1": 742, "symmetry": "A1 (∥ c)", "relative_intensity": 0, "raman_active": true, "kinetic_energy": "N 69%, Cr 31%", "motion": "stretches Cr–N antisymmetrically"}, {"frequency_cm-1": 772, "symmetry": "A1 (∥ c)", "relative_intensity": 73, "raman_active": true, "kinetic_energy": "N 74%, Cr 25%", "motion": "stretches Cr–N antisymmetrically"}, {"frequency_cm-1": 784, "symmetry": "A2", "relative_intensity": null, "raman_active": true, "kinetic_energy": "N 72%, Cr 28%", "motion": "stretches Cr–N antisymmetrically"}, {"frequency_cm-1": 795, "symmetry": "B2 (∥ b)", "relative_intensity": 60, "raman_active": true, "kinetic_energy": "N 73%, Cr 26%", "motion": "stretches Cr–N antisymmetrically"}, {"frequency_cm-1": 804, "symmetry": "B2 (∥ b)", "relative_intensity": 0, "raman_active": true, "kinetic_energy": "N 76%, Cr 24%", "motion": "stretches Cr–N antisymmetrically"}, {"frequency_cm-1": 875, "symmetry": "A1 (∥ c)", "relative_intensity": 2, "raman_active": true, "kinetic_energy": "N 99%", "motion": "stretches Cr–N symmetrically"}, {"frequency_cm-1": 878, "symmetry": "B2 (∥ b)", "relative_intensity": 0, "raman_active": true, "kinetic_energy": "N 97%", "motion": "stretches Cr–N symmetrically"}]}, "structure": {"cell": {"a": 6.556, "b": 5.678, "c": 5.147}, "sites": [["Mg", "2a", 0, 0.1525, 0], ["Mg", "4b", 0.247, 0.3282, 0.4983], ["Cr", "2a", 0, 0.8259, 0.4885], ["N", "2a", 0, 0.1176, 0.5916], ["N", "2a", 0, 0.8214, 0.1561], ["N", "4b", 0.2215, 0.6821, 0.5934]], "relaxed_in": "r²SCAN", "starting_structure": "a calculated one from the Alexandria database"}, "ground_state": {"method": "r²SCAN", "program": "dft", "energy_above_hull_meV_per_atom": 0, "magnetic_order": "none"}, "notes_on_the_results": {"notes": ["The Born charges, as means over directions and each element's atoms, are 2.15 for Mg, 2.93 for Cr and −2.35 for N. A line's dipole needn't follow from the mean Born charges, since their principal values run from 1.40 to 2.68 for Mg and from −4.47 to −1.02 for N."]}, "run_times": {"this_property": ["r²SCAN DFPT Γ-point phonons, permittivity and Born charges with their ground state (16 atoms, 72 k-points, further k-points of its own for the field's response): 35 s on 16 vCPUs (AMD EPYC)."]}}